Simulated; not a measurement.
{"formula": "RbAg2VBr8", "space_group": "P-1", "property": "band gap", "method": {"name": "HSE06, without phonons or spin–orbit coupling", "program": "dft", "known_error": "In our tests on 44 magnetic insulators of 3d metals, HSE06 missed the measured gap, mostly an edge of absorption, by 0.7 eV on average, and was usually too wide."}, "notes": ["Whether the gap is direct is judged in the zone of the magnetic cell, which is twice as large as the crystal's primitive cell and folds its bands.", "HSE06 can hold up moments and open a false gap in a compound that is really a metal, as many with one d electron or a mixed valence are.", "The remaining notes are on the crystal's structure and ground state.", "r²SCAN+rVV10 can choose the wrong magnetic order, or give one to a crystal that really has none."], "caution": "The crystal's structure or ground state is in some doubt; see the notes after the results.", "structure": {"cell": {"a": 6.726, "b": 6.382, "c": 8.22, "alpha": 76.37, "beta": 84.7, "gamma": 87.18}, "sites": [["Rb", "1a", 0, 0, 0], ["Ag", "2i", 0.4546, 0.5173, 0.7585], ["V", "1g", 0, 0.5, 0.5], ["Br", "2i", 0.0239, 0.5641, 0.7864], ["Br", "2i", 0.1762, 0.8256, 0.3819], ["Br", "2i", 0.3273, 0.2819, 0.5305], ["Br", "2i", 0.4984, 0.2169, 0.0431]], "relaxed_in": "r²SCAN+rVV10", "starting_structure": "a calculated one from the Alexandria database"}, "values": {"band_gap_eV": 0.59, "gap_type": "indirect", "least_direct_gap_eV": 0.68}, "ground_state": {"method": "r²SCAN+rVV10", "program": "dft", "energy_above_hull_meV_per_atom": 43, "band_gap_eV": 0.08, "magnetic_order": "antiferromagnetic"}, "notes_on_the_results": {"notes": ["The remaining notes are on the crystal's structure and ground state.", "The crystal's relaxation moved far from the starting structure."]}, "run_times": {"this_property": ["HSE06 single point with band energies, 5 runs (24 atoms, 12 k-points, spin-polarised): from 73 s (bands at 8 k-points) to 2.1 min (bands at 11 k-points) on 32 vCPUs (Intel Xeon), summing to 7.8 min.", "PBEsol+U single point, 5 runs (24 atoms, 6 k-points, spin-polarised): 32 to 57 s each on 4 vCPUs (Intel Xeon), summing to 3.8 min.", "PBEsol+U search for the lowest filling of the orbitals (24 atoms, 6 k-points, spin-polarised, light settings): 21 min on 4 vCPUs (Intel Xeon).", "PBEsol+U single point (24 atoms, 6 k-points, spin-polarised): 1.8 min on 4 vCPUs (Intel Xeon).", "Together these used 6.0 vCPU-hours."]}}